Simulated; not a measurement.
{"series": "Core levels of the products of the adsorption of Hf(MeCp)2Me(OMe) on the close-packed faces of bare metals", "what_changes": "the metal", "about": "These values are gathered from the members' own records, and the series may have further members that aren't given here. A pair of members is compared in the methods that have both. The methods disagree on it if two put it in opposite orders, each by more than any stated margin, and it's otherwise too close to tell if one is within that margin. Signs are counted likewise. A percentage is null where the mean size is within the margin. Agreement between methods doesn't show that they're right.", "quantities": [{"quantity": "Hf 4f7/2 binding energy from the Fermi level, in eV", "methods_and_checks": ["Plane-wave PAW DFT in VASP 6.6.1, as the difference of total energies with and without a core hole, corrected on a surface for the hole's periodic images. Each functional takes the same structure, which r²SCAN+rVV10 in our DFT code relaxed, mostly from a learned potential's proposal. Each element's binding energies are tied to one measured line, so the functionals' agreement on their size shows little, and it's their changes between members that test them. The runs have a frozen core, and on our test molecules r²SCAN's 2p shifts of Al, Si, P and S were on average 6 to 7% larger than all-electron PySCF's, by up to 0.6 eV, and some metals' were off by as large a share or more. A small shift whose initial- and final-state parts nearly cancel can be off by a larger one. A member with unlike atoms of an element gives the sort that its note names. Unless the quantity names an element, that atom can be of another element from one member to the next, as the one that binds comes first. Outside metals each face has its own zero, its vacuum level, so a change of binding energy between faces includes that of their potentials, and spectra wouldn't show it as it stands. Members can differ in their site and coverage, and their own records have the known errors."], "members": [{"member": "bare Mo(110)", "note": "4f7/2 of Hf in C14H20HfO, bonded to O, H and 7 C, and to Mo of the surface; its sort is unchecked against measurements", "r²SCAN": 15.35, "RPBE": 15.24, "PBEsol": 15.15}, {"member": "bare Ru(0001)", "note": "4f7/2 of Hf in C13H17HfO, bonded to O and 10 C, and to 2 Ru of the surface; its sort is unchecked against measurements", "r²SCAN": 15.78, "RPBE": 15.65, "PBEsol": 15.57}], "agreement": {"margin": 0.1, "all methods": {"on_each_member's_sign": {"agree": 2, "disagree": 0}, "on_each_pair's_order": {"agree": 1, "disagree": 0}}, "RPBE against r²SCAN": {"on_each_member's_sign": {"agree": 2, "disagree": 0}, "on_each_pair's_order": {"agree": 1, "disagree": 0}, "mean_difference": -0.12, "mean_absolute_difference_as_percent_of_the_mean_size": 0.8, "mean_absolute_difference_in_changes_between_members_as_percent_of_their_mean_size": 4.7}, "PBEsol against r²SCAN": {"on_each_member's_sign": {"agree": 2, "disagree": 0}, "on_each_pair's_order": {"agree": 1, "disagree": 0}, "mean_difference": -0.205, "mean_absolute_difference_as_percent_of_the_mean_size": 1.3, "mean_absolute_difference_in_changes_between_members_as_percent_of_their_mean_size": 2.3}}}, {"quantity": "shift from free Hf(MeCp)2Me(OMe)'s Hf bonded to O and 11 C, in eV", "methods_and_checks": ["Plane-wave PAW DFT in VASP 6.6.1, as the difference of total energies with and without a core hole, corrected on a surface for the hole's periodic images. Each functional takes the same structure, which r²SCAN+rVV10 in our DFT code relaxed, mostly from a learned potential's proposal. Each element's binding energies are tied to one measured line, so the functionals' agreement on their size shows little, and it's their changes between members that test them. The runs have a frozen core, and on our test molecules r²SCAN's 2p shifts of Al, Si, P and S were on average 6 to 7% larger than all-electron PySCF's, by up to 0.6 eV, and some metals' were off by as large a share or more. A small shift whose initial- and final-state parts nearly cancel can be off by a larger one. A member with unlike atoms of an element gives the sort that its note names. Unless the quantity names an element, that atom can be of another element from one member to the next, as the one that binds comes first. Outside metals each face has its own zero, its vacuum level, so a change of binding energy between faces includes that of their potentials, and spectra wouldn't show it as it stands. Members can differ in their site and coverage, and their own records have the known errors."], "members": [{"member": "bare Mo(110)", "note": "4f7/2 of Hf in C14H20HfO, bonded to O, H and 7 C, and to Mo of the surface; counted from free Hf(MeCp)2Me(OMe)'s Hf bonded to O and 11 C; its sort is unchecked against measurements", "r²SCAN": -0.84, "RPBE": -0.93, "PBEsol": -0.73}, {"member": "bare Ru(0001)", "note": "4f7/2 of Hf in C13H17HfO, bonded to O and 10 C, and to 2 Ru of the surface; counted from free Hf(MeCp)2Me(OMe)'s Hf bonded to O and 11 C; its sort is unchecked against measurements", "r²SCAN": -0.01, "RPBE": -0.1, "PBEsol": 0.13}], "agreement": {"margin": 0.1, "all methods": {"on_each_member's_sign": {"agree": 1, "disagree": 0, "too_close_to_tell": 1}, "on_each_pair's_order": {"agree": 1, "disagree": 0}}, "RPBE against r²SCAN": {"on_each_member's_sign": {"agree": 1, "disagree": 0, "too_close_to_tell": 1}, "on_each_pair's_order": {"agree": 1, "disagree": 0}, "mean_difference": -0.09, "mean_absolute_difference_as_percent_of_the_mean_size": 21.2, "mean_absolute_difference_in_changes_between_members_as_percent_of_their_mean_size": 0.0}, "PBEsol against r²SCAN": {"on_each_member's_sign": {"agree": 1, "disagree": 0, "too_close_to_tell": 1}, "on_each_pair's_order": {"agree": 1, "disagree": 0}, "mean_difference": 0.125, "mean_absolute_difference_as_percent_of_the_mean_size": 29.4, "mean_absolute_difference_in_changes_between_members_as_percent_of_their_mean_size": 3.6}}}, {"quantity": "C 1s binding energy from the Fermi level, in eV", "methods_and_checks": ["Plane-wave PAW DFT in VASP 6.6.1, as the difference of total energies with and without a core hole, corrected on a surface for the hole's periodic images. Each functional takes the same structure, which r²SCAN+rVV10 in our DFT code relaxed, mostly from a learned potential's proposal. Each element's binding energies are tied to one measured line, so the functionals' agreement on their size shows little, and it's their changes between members that test them. The runs have a frozen core, and on our test molecules r²SCAN's 2p shifts of Al, Si, P and S were on average 6 to 7% larger than all-electron PySCF's, by up to 0.6 eV, and some metals' were off by as large a share or more. A small shift whose initial- and final-state parts nearly cancel can be off by a larger one. A member with unlike atoms of an element gives the sort that its note names. Unless the quantity names an element, that atom can be of another element from one member to the next, as the one that binds comes first. Outside metals each face has its own zero, its vacuum level, so a change of binding energy between faces includes that of their potentials, and spectra wouldn't show it as it stands. Members can differ in their site and coverage, and their own records have the known errors."], "members": [{"member": "bare Mo(110)", "note": "1s of C in C14H20HfO, bonded to H and 2 C, and to 2 Mo of the surface; its sort is unchecked against measurements", "r²SCAN": 284.1, "RPBE": 284.16, "PBEsol": 284.27}, {"member": "bare Ru(0001)", "note": "1s of C in CH3, bonded to 3 H, and to 3 Ru of the surface; its sort is unchecked against measurements", "r²SCAN": 284.26, "RPBE": 284.31, "PBEsol": 284.37}]}, {"quantity": "shift from free Hf(MeCp)2Me(OMe)'s C bonded to H, 2 C and Hf, in eV", "methods_and_checks": ["Plane-wave PAW DFT in VASP 6.6.1, as the difference of total energies with and without a core hole, corrected on a surface for the hole's periodic images. Each functional takes the same structure, which r²SCAN+rVV10 in our DFT code relaxed, mostly from a learned potential's proposal. Each element's binding energies are tied to one measured line, so the functionals' agreement on their size shows little, and it's their changes between members that test them. The runs have a frozen core, and on our test molecules r²SCAN's 2p shifts of Al, Si, P and S were on average 6 to 7% larger than all-electron PySCF's, by up to 0.6 eV, and some metals' were off by as large a share or more. A small shift whose initial- and final-state parts nearly cancel can be off by a larger one. A member with unlike atoms of an element gives the sort that its note names. Unless the quantity names an element, that atom can be of another element from one member to the next, as the one that binds comes first. Outside metals each face has its own zero, its vacuum level, so a change of binding energy between faces includes that of their potentials, and spectra wouldn't show it as it stands. Members can differ in their site and coverage, and their own records have the known errors."], "members": [{"member": "bare Mo(110)", "note": "1s of C in C14H20HfO, bonded to H and 2 C, and to 2 Mo of the surface; counted from free Hf(MeCp)2Me(OMe)'s C bonded to H, 2 C and Hf (the weighted mean of 8 such atoms, at 289.82 eV in r²SCAN, which lie from 289.61 to 289.94); its sort is unchecked against measurements", "r²SCAN": -1.08, "RPBE": -1.13, "PBEsol": -0.9}, {"member": "bare Ru(0001)", "note": "1s of C in C13H17HfO, bonded to H, 2 C and Hf, and to Ru of the surface; counted from free Hf(MeCp)2Me(OMe)'s C bonded to H, 2 C and Hf (the mean of 4 such atoms, at 289.76 eV in r²SCAN, which lie from 289.61 to 289.86); its sort is unchecked against measurements", "r²SCAN": -0.24, "RPBE": -0.34, "PBEsol": -0.13}], "agreement": {"margin": 0.1, "all methods": {"on_each_member's_sign": {"agree": 2, "disagree": 0}, "on_each_pair's_order": {"agree": 1, "disagree": 0}}, "RPBE against r²SCAN": {"on_each_member's_sign": {"agree": 2, "disagree": 0}, "on_each_pair's_order": {"agree": 1, "disagree": 0}, "mean_difference": -0.075, "mean_absolute_difference_as_percent_of_the_mean_size": 11.4, "mean_absolute_difference_in_changes_between_members_as_percent_of_their_mean_size": 6.0}, "PBEsol against r²SCAN": {"on_each_member's_sign": {"agree": 2, "disagree": 0}, "on_each_pair's_order": {"agree": 1, "disagree": 0}, "mean_difference": 0.145, "mean_absolute_difference_as_percent_of_the_mean_size": 22.0, "mean_absolute_difference_in_changes_between_members_as_percent_of_their_mean_size": 8.3}}}, {"quantity": "O 1s binding energy from the Fermi level, in eV", "methods_and_checks": ["Plane-wave PAW DFT in VASP 6.6.1, as the difference of total energies with and without a core hole, corrected on a surface for the hole's periodic images. Each functional takes the same structure, which r²SCAN+rVV10 in our DFT code relaxed, mostly from a learned potential's proposal. Each element's binding energies are tied to one measured line, so the functionals' agreement on their size shows little, and it's their changes between members that test them. The runs have a frozen core, and on our test molecules r²SCAN's 2p shifts of Al, Si, P and S were on average 6 to 7% larger than all-electron PySCF's, by up to 0.6 eV, and some metals' were off by as large a share or more. A small shift whose initial- and final-state parts nearly cancel can be off by a larger one. A member with unlike atoms of an element gives the sort that its note names. Unless the quantity names an element, that atom can be of another element from one member to the next, as the one that binds comes first. Outside metals each face has its own zero, its vacuum level, so a change of binding energy between faces includes that of their potentials, and spectra wouldn't show it as it stands. Members can differ in their site and coverage, and their own records have the known errors."], "members": [{"member": "bare Mo(110)", "note": "1s of O in C14H20HfO, bonded to C and Hf; its sort is unchecked against measurements", "r²SCAN": 531.32, "RPBE": 531.29, "PBEsol": 531.45}, {"member": "bare Ru(0001)", "note": "1s of O in C13H17HfO, bonded to C and Hf, and to Ru of the surface; its sort is unchecked against measurements", "r²SCAN": 531.69, "RPBE": 531.65, "PBEsol": 531.8}], "agreement": {"margin": 0.1, "all methods": {"on_each_member's_sign": {"agree": 2, "disagree": 0}, "on_each_pair's_order": {"agree": 1, "disagree": 0}}, "RPBE against r²SCAN": {"on_each_member's_sign": {"agree": 2, "disagree": 0}, "on_each_pair's_order": {"agree": 1, "disagree": 0}, "mean_difference": -0.035, "mean_absolute_difference_as_percent_of_the_mean_size": 0.0, "mean_absolute_difference_in_changes_between_members_as_percent_of_their_mean_size": 2.7}, "PBEsol against r²SCAN": {"on_each_member's_sign": {"agree": 2, "disagree": 0}, "on_each_pair's_order": {"agree": 1, "disagree": 0}, "mean_difference": 0.12, "mean_absolute_difference_as_percent_of_the_mean_size": 0.0, "mean_absolute_difference_in_changes_between_members_as_percent_of_their_mean_size": 5.4}}}, {"quantity": "shift from free Hf(MeCp)2Me(OMe)'s O bonded to C and Hf, in eV", "methods_and_checks": ["Plane-wave PAW DFT in VASP 6.6.1, as the difference of total energies with and without a core hole, corrected on a surface for the hole's periodic images. Each functional takes the same structure, which r²SCAN+rVV10 in our DFT code relaxed, mostly from a learned potential's proposal. Each element's binding energies are tied to one measured line, so the functionals' agreement on their size shows little, and it's their changes between members that test them. The runs have a frozen core, and on our test molecules r²SCAN's 2p shifts of Al, Si, P and S were on average 6 to 7% larger than all-electron PySCF's, by up to 0.6 eV, and some metals' were off by as large a share or more. A small shift whose initial- and final-state parts nearly cancel can be off by a larger one. A member with unlike atoms of an element gives the sort that its note names. Unless the quantity names an element, that atom can be of another element from one member to the next, as the one that binds comes first. Outside metals each face has its own zero, its vacuum level, so a change of binding energy between faces includes that of their potentials, and spectra wouldn't show it as it stands. Members can differ in their site and coverage, and their own records have the known errors."], "members": [{"member": "bare Mo(110)", "note": "1s of O in C14H20HfO, bonded to C and Hf; counted from free Hf(MeCp)2Me(OMe)'s O bonded to C and Hf; its sort is unchecked against measurements", "r²SCAN": -0.49, "RPBE": -0.61, "PBEsol": -0.43}, {"member": "bare Ru(0001)", "note": "1s of O in C13H17HfO, bonded to C and Hf, and to Ru of the surface; counted from free Hf(MeCp)2Me(OMe)'s O bonded to C and Hf; its sort is unchecked against measurements", "r²SCAN": 0.3, "RPBE": 0.18, "PBEsol": 0.36}], "agreement": {"margin": 0.1, "all methods": {"on_each_member's_sign": {"agree": 2, "disagree": 0}, "on_each_pair's_order": {"agree": 1, "disagree": 0}}, "RPBE against r²SCAN": {"on_each_member's_sign": {"agree": 2, "disagree": 0}, "on_each_pair's_order": {"agree": 1, "disagree": 0}, "mean_difference": -0.12, "mean_absolute_difference_as_percent_of_the_mean_size": 30.4, "mean_absolute_difference_in_changes_between_members_as_percent_of_their_mean_size": 0.0}, "PBEsol against r²SCAN": {"on_each_member's_sign": {"agree": 2, "disagree": 0}, "on_each_pair's_order": {"agree": 1, "disagree": 0}, "mean_difference": 0.06, "mean_absolute_difference_as_percent_of_the_mean_size": 15.2, "mean_absolute_difference_in_changes_between_members_as_percent_of_their_mean_size": 0.0}}}, {"quantity": "shift from free Hf(MeCp)2Me(OMe)'s C bonded to 3 H and Hf, in eV", "methods_and_checks": ["Plane-wave PAW DFT in VASP 6.6.1, as the difference of total energies with and without a core hole, corrected on a surface for the hole's periodic images. Each functional takes the same structure, which r²SCAN+rVV10 in our DFT code relaxed, mostly from a learned potential's proposal. Each element's binding energies are tied to one measured line, so the functionals' agreement on their size shows little, and it's their changes between members that test them. The runs have a frozen core, and on our test molecules r²SCAN's 2p shifts of Al, Si, P and S were on average 6 to 7% larger than all-electron PySCF's, by up to 0.6 eV, and some metals' were off by as large a share or more. A small shift whose initial- and final-state parts nearly cancel can be off by a larger one. A member with unlike atoms of an element gives the sort that its note names. Unless the quantity names an element, that atom can be of another element from one member to the next, as the one that binds comes first. Outside metals each face has its own zero, its vacuum level, so a change of binding energy between faces includes that of their potentials, and spectra wouldn't show it as it stands. Members can differ in their site and coverage, and their own records have the known errors."], "members": [{"member": "bare Mo(110)", "note": "1s of C in C14H20HfO, bonded to 3 H and Hf, and to 2 Mo of the surface; counted from free Hf(MeCp)2Me(OMe)'s C bonded to 3 H and Hf; its sort is unchecked against measurements", "r²SCAN": 0.35, "RPBE": 0.23, "PBEsol": 0.45}, {"member": "bare Ru(0001)", "note": "1s of C in CH3, bonded to 3 H, and to 3 Ru of the surface; counted from free Hf(MeCp)2Me(OMe)'s C bonded to 3 H and Hf; its sort is unchecked against measurements", "r²SCAN": 1.13, "RPBE": 1.02, "PBEsol": 1.23}], "agreement": {"margin": 0.1, "all methods": {"on_each_member's_sign": {"agree": 2, "disagree": 0}, "on_each_pair's_order": {"agree": 1, "disagree": 0}}, "RPBE against r²SCAN": {"on_each_member's_sign": {"agree": 2, "disagree": 0}, "on_each_pair's_order": {"agree": 1, "disagree": 0}, "mean_difference": -0.115, "mean_absolute_difference_as_percent_of_the_mean_size": 15.5, "mean_absolute_difference_in_changes_between_members_as_percent_of_their_mean_size": 1.3}, "PBEsol against r²SCAN": {"on_each_member's_sign": {"agree": 2, "disagree": 0}, "on_each_pair's_order": {"agree": 1, "disagree": 0}, "mean_difference": 0.1, "mean_absolute_difference_as_percent_of_the_mean_size": 13.5, "mean_absolute_difference_in_changes_between_members_as_percent_of_their_mean_size": 0.0}}}, {"quantity": "shift from free Hf(MeCp)2Me(OMe)'s C bonded to 3 C and Hf, in eV", "methods_and_checks": ["Plane-wave PAW DFT in VASP 6.6.1, as the difference of total energies with and without a core hole, corrected on a surface for the hole's periodic images. Each functional takes the same structure, which r²SCAN+rVV10 in our DFT code relaxed, mostly from a learned potential's proposal. Each element's binding energies are tied to one measured line, so the functionals' agreement on their size shows little, and it's their changes between members that test them. The runs have a frozen core, and on our test molecules r²SCAN's 2p shifts of Al, Si, P and S were on average 6 to 7% larger than all-electron PySCF's, by up to 0.6 eV, and some metals' were off by as large a share or more. A small shift whose initial- and final-state parts nearly cancel can be off by a larger one. A member with unlike atoms of an element gives the sort that its note names. Unless the quantity names an element, that atom can be of another element from one member to the next, as the one that binds comes first. Outside metals each face has its own zero, its vacuum level, so a change of binding energy between faces includes that of their potentials, and spectra wouldn't show it as it stands. Members can differ in their site and coverage, and their own records have the known errors."], "members": [{"member": "bare Mo(110)", "note": "1s of C in C14H20HfO, bonded to 3 C, and to Mo of the surface; counted from free Hf(MeCp)2Me(OMe)'s C bonded to 3 C and Hf; its sort is unchecked against measurements", "r²SCAN": -1.43, "RPBE": -1.49, "PBEsol": -1.26}, {"member": "bare Ru(0001)", "note": "1s of C in C13H17HfO, bonded to 3 C and Hf; counted from free Hf(MeCp)2Me(OMe)'s C bonded to 3 C and Hf; its sort is unchecked against measurements", "r²SCAN": -0.21, "RPBE": -0.35, "PBEsol": -0.16}], "agreement": {"margin": 0.1, "all methods": {"on_each_member's_sign": {"agree": 2, "disagree": 0}, "on_each_pair's_order": {"agree": 1, "disagree": 0}}, "RPBE against r²SCAN": {"on_each_member's_sign": {"agree": 2, "disagree": 0}, "on_each_pair's_order": {"agree": 1, "disagree": 0}, "mean_difference": -0.1, "mean_absolute_difference_as_percent_of_the_mean_size": 12.2, "mean_absolute_difference_in_changes_between_members_as_percent_of_their_mean_size": 6.6}, "PBEsol against r²SCAN": {"on_each_member's_sign": {"agree": 2, "disagree": 0}, "on_each_pair's_order": {"agree": 1, "disagree": 0}, "mean_difference": 0.11, "mean_absolute_difference_as_percent_of_the_mean_size": 13.4, "mean_absolute_difference_in_changes_between_members_as_percent_of_their_mean_size": 9.8}}}, {"quantity": "shift from the substrate's own line, of a surface atom that the species has changed, in eV", "methods_and_checks": ["Plane-wave PAW DFT in VASP 6.6.1, as the difference of total energies with and without a core hole, corrected on a surface for the hole's periodic images. Each functional takes the same structure, which r²SCAN+rVV10 in our DFT code relaxed, mostly from a learned potential's proposal. Each element's binding energies are tied to one measured line, so the functionals' agreement on their size shows little, and it's their changes between members that test them. The runs have a frozen core, and on our test molecules r²SCAN's 2p shifts of Al, Si, P and S were on average 6 to 7% larger than all-electron PySCF's, by up to 0.6 eV, and some metals' were off by as large a share or more. A small shift whose initial- and final-state parts nearly cancel can be off by a larger one. A member with unlike atoms of an element gives the sort that its note names. Unless the quantity names an element, that atom can be of another element from one member to the next, as the one that binds comes first. Outside metals each face has its own zero, its vacuum level, so a change of binding energy between faces includes that of their potentials, and spectra wouldn't show it as it stands. Members can differ in their site and coverage, and their own records have the known errors."], "members": [{"member": "bare Mo(110)", "note": "3d5/2 of surface Mo bonded to 10 Mo, and to 2 C of the species; its sort is unchecked against measurements", "r²SCAN": -0.2, "RPBE": -0.21, "PBEsol": -0.2}, {"member": "bare Ru(0001)", "note": "3d5/2 of surface Ru bonded to 9 Ru, and to C of the species; its sort is unchecked against measurements", "r²SCAN": -0.29, "RPBE": -0.29, "PBEsol": -0.27}], "agreement": {"margin": 0.1, "all methods": {"on_each_member's_sign": {"agree": 2, "disagree": 0}, "on_each_pair's_order": {"agree": 0, "disagree": 0, "too_close_to_tell": 1}}, "RPBE against r²SCAN": {"on_each_member's_sign": {"agree": 2, "disagree": 0}, "on_each_pair's_order": {"agree": 0, "disagree": 0, "too_close_to_tell": 1}, "mean_difference": -0.005, "mean_absolute_difference_as_percent_of_the_mean_size": 2.0, "mean_absolute_difference_in_changes_between_members_as_percent_of_their_mean_size": null}, "PBEsol against r²SCAN": {"on_each_member's_sign": {"agree": 2, "disagree": 0}, "on_each_pair's_order": {"agree": 0, "disagree": 0, "too_close_to_tell": 1}, "mean_difference": 0.01, "mean_absolute_difference_as_percent_of_the_mean_size": 4.1, "mean_absolute_difference_in_changes_between_members_as_percent_of_their_mean_size": null}}}]}